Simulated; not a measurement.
{"film": "amorphous Hf₂Si₂O₅N₂", "guest": "Mn", "charge": "+2", "method": "Plane-wave PAW DFT in our DFT code, at Γ, in fixed periodic cells with one added atom of the guest. Many starts were proposed by a learned potential, and r²SCAN found every structure here, with a cutoff of 330 eV, coarse grids and a held total spin. Energies are single points at those structures, with a free spin and the program's search for lower electronic states, in r²SCAN, r²SCAN+rVV10 and PBEsol at 570 eV, and in HSE06 and DD-PBE0 at 510 eV. (The cutoffs are smooth, and the program's warnings quote their upper ends, 10% higher.) Another method may prefer another site, spin or path than r²SCAN's. DD-PBE0 is PBE0 with 1/ε∞ of exact exchange, here 0.27. A full shell with a wide gap was tested for a magnetic state only in r²SCAN. There is no spin–orbit coupling, and no thermal or zero-point term. A cell's highest filled and lowest empty Kohn–Sham levels are given where they lie at the guest, shifted for its images, which can put them outside the gap.", "cells": "The film is modelled by 6 periodic cells, with no surface, which were chosen from 12 for a low energy, a wide gap and few dangling bonds. First the learned potential PET-MAD-S 1.6 quenched them from the melt at a median rate of about 70 K/ps, with springs to keep hot anions from pairing. r²SCAN, in an earlier build of our DFT code, then aged each by keeping whichever of over 100 local disturbances lowered it, and r²SCAN+rVV10 relaxed it to zero stress. This record uses 2 of them.", "check_against_measurements": "This film and charge haven't been checked. In the method's main check, which it missed, singly charged ions' barriers in SiO₂ and As₂Se₃ were about a quarter too low. Six looser comparisons were from 56% too low to 31% too high, and four disputed or doubtful measurements were missed by factors of 2 to 9.", "known_errors": "Cells' barriers scatter by a median 21% of their mean. A missed chain leaves a barrier too high, and a missed site too low. Searched twice as hard from another seed, 11 barriers under 2.8 eV moved by a mean of 7% (37% at worst). Higher ones are usually too high: 11 moved by a mean of 12% (39% at worst), mostly downwards. The RPA, at r²SCAN's structures, differed from 113 full shells' barriers by a mean of 4%, and VASP's r²SCAN from 14 barriers by 1%. In cells four times as large, 9 barriers at charge +1 moved by a mean of 1.4%, and 3 other saddles weren't found again. Real films have rarer and deeper traps, and other defects, than a few small cells do.", "film_alone": {"atoms_in_a_cell": {"Hf": 20, "N": 20, "O": 50, "Si": 20}, "density_g_per_cm3": 6.31, "r²SCAN_permittivity_at_Γ_as_a_median_of_three_cells": {"static": 11.9, "optical": 3.76}, "gap_at_Γ_eV": {"r²SCAN": 3.48, "r²SCAN+rVV10": 3.44, "PBEsol": 3.03, "HSE06": 4.38, "DD-PBE0": 5.3}}, "definitions": "A cell's barrier is the highest top on the lowest chain of hops found that takes the guest from its lowest site to a site at least 10 Å away, and counts from the lowest site. The search, in r²SCAN, pulled the guest from the low sites in many directions, ran elastic bands between some of them, converged the saddles that mattered, and relaxed to both sides of each. The other methods were run only at the first site and r²SCAN's one or two highest tops, so they can miss their own highest. It's that atom's own barrier, with no field and no other defect. The charge is the whole cell's, and the barrier has no correction for its images. The film's strain energy is that of its atoms as they stand, with the guest taken away, over the untouched film. Its lasting change compares the last site with the first, each emptied and relaxed. Two of the film's atoms count as bonded up to 0.33 Å over their covalent radii's sum, unless both are Si, Ge, B or P and they share two or more N, O or C neighbours. A bond is listed as broken or made only if their distance also changes by over 0.5 Å, and a metal's contacts with metals, Si or Ge aren't listed.", "this_charge's_mean_energy_over_the_stablest_at_mid-gap_eV": {"r²SCAN": 0.0, "HSE06": 0.0}, "mean_barrier_eV": {"r²SCAN": 2.37, "r²SCAN+rVV10": 2.4, "PBEsol": 2.36, "HSE06": 2.36, "DD-PBE0": 2.37}, "methods_spread_percent_of_r²SCAN's": 2, "methods_agree_on_the_cells'_order": true, "rates": {"about": "log₁₀ of the rate a second of such a move, from each method's mean barrier, with an assumed prefactor of 10¹³ a second, no field, and the film and the charge unchanged. An error of 0.2 eV is 1.5 powers of ten at 400 °C.", "100 °C": {"r²SCAN": -19.0, "r²SCAN+rVV10": -19.4, "PBEsol": -18.9, "HSE06": -18.9, "DD-PBE0": -19.0, "r²SCAN's_slowest_and_fastest_cells": [-25.0, -13.1]}, "400 °C": {"r²SCAN": -4.7, "r²SCAN+rVV10": -5.0, "PBEsol": -4.7, "HSE06": -4.7, "DD-PBE0": -4.7, "r²SCAN's_slowest_and_fastest_cells": [-8.1, -1.5]}}, "by_cell": {"cell 1": {"search": "6 paths that a learned potential proposed, 249 pulls and 10 bands met 96 sites and 35 converged saddles, in 9,045 force calls, of which the last 4,838 gained little or nothing.", "barrier_eV": {"r²SCAN": 2.82, "r²SCAN+rVV10": 2.84, "PBEsol": 2.7, "HSE06": 2.8, "DD-PBE0": 2.81}, "r²SCAN": {"lowest_site": {"film's_bonds_changed": {"broken": {"Hf–O": 2, "Hf–N": 2}, "made": {"Hf–O": 3, "Hf–N": 1}}, "neighbours_Å": "N 2.06, O 2.10, O 2.12, N 2.24", "guest's_Bader_charge_e": 1.46, "cell's_moment_μB": 5.0, "guest's_Hirshfeld_moment_μB": 4.5, "highest_filled_level": {"over_the_film's_valence_edge_eV": 0.09, "share_on_the_guest": 0.46}, "film's_strain_energy_eV": 2.54, "atoms_within_3.6_Å_of_the_guest_xyz": "N 0.71 1.93 -0.12; O -1.74 -0.13 1.17; O 1.00 -1.58 1.00; N -1.33 0.05 -1.80; O -0.16 -2.42 -1.55; O 1.39 0.85 2.40; Si -1.56 -1.65 -2.06; O 2.03 -1.13 -2.03; Si -0.18 3.01 0.81; Hf 2.59 1.54 0.85; O -1.25 2.31 1.88; Hf -3.23 0.12 -0.37; Si -0.85 1.34 -2.87; Hf 0.72 -3.24 0.11; Si -2.26 1.01 2.22; O 2.97 1.05 -1.10; O 0.88 1.12 -3.05; N -2.78 -2.05 -0.94"}, "highest_top": {"distance_from_the_lowest_site_Å": 6.3, "film's_bonds_changed_since_then": {"broken": {"Hf–O": 7, "Hf–N": 3}, "made": {"Hf–O": 2, "Hf–N": 2}}, "neighbours_Å": "O 1.99, O 2.07, O 2.13, N 2.38, O 2.43, N 2.48, Hf 2.80", "guest's_Bader_charge_e": 1.47, "cell's_moment_μB": 5.0, "guest's_Hirshfeld_moment_μB": 4.43, "highest_filled_level": {"over_the_film's_valence_edge_eV": 0.08, "share_on_the_guest": 0.54}, "lowest_empty_level": {"over_the_film's_valence_edge_eV": 2.62, "share_on_the_guest": 0.36}, "film's_strain_energy_eV": 4.22, "atoms_within_3.6_Å_of_the_guest_xyz": "O 0.15 -0.03 1.98; O -1.64 -0.21 -1.23; O -0.61 2.01 0.31; N 2.38 -0.11 -0.12; O 0.47 1.03 -2.15; N 0.86 -2.19 -0.79; Si 2.10 -1.80 0.27; Hf 0.88 -1.00 -2.46; Hf -0.73 1.83 2.33; Hf -1.41 2.33 -1.48; Si 0.42 -1.47 2.71; N 1.70 -2.18 1.87; O -2.65 1.21 1.84; Si -3.14 -0.75 -1.30"}, "hops": [{"top_eV": 1.24, "neighbours_at_the_top_Å": "N 2.09, O 2.11, O 2.12, N 2.23", "next_site_eV": 0.23, "neighbours_there_Å": "N 2.07, O 2.08, O 2.08, N 2.18", "guest_moves_Å": 0.1, "film's_largest_move_Å": 1.8}, {"top_eV": 2.55, "neighbours_at_the_top_Å": "N 1.98, O 2.10, N 2.11, O 2.28", "next_site_eV": 0.82, "neighbours_there_Å": "O 2.00, O 2.08, O 2.19, O 2.19, O 2.24", "guest_moves_Å": 4.0, "film's_largest_move_Å": 2.5, "lesser_sites_passed": 3}, {"top_eV": 1.76, "neighbours_at_the_top_Å": "O 1.92, O 2.02, O 2.22, O 2.33, O 2.41", "next_site_eV": 0.28, "neighbours_there_Å": "O 2.00, O 2.15, O 2.15, O 2.19, O 2.20", "guest_moves_Å": 0.1, "film's_largest_move_Å": 1.6, "lesser_sites_passed": 1}, {"top_eV": 2.38, "neighbours_at_the_top_Å": "O 1.87, O 1.96, O 2.02", "next_site_eV": 0.3, "neighbours_there_Å": "O 2.11, O 2.12, N 2.13, O 2.26, O 2.48", "guest_moves_Å": 3.1, "film's_largest_move_Å": 2.4, "lesser_sites_passed": 1}, {"top_eV": 2.82, "neighbours_at_the_top_Å": "O 1.99, O 2.07, O 2.13, N 2.38, O 2.43, N 2.48, Hf 2.80", "next_site_eV": 0.79, "neighbours_there_Å": "O 2.10, O 2.14, O 2.30, O 2.31, N 2.37, N 2.49", "guest_moves_Å": 8.2, "film's_largest_move_Å": 0.5, "lesser_sites_passed": 7}, {"top_eV": 2.01, "top_is": "a site with next to no barrier beside it", "neighbours_at_the_top_Å": "O 2.12, O 2.15, O 2.31, O 2.34, O 2.54", "next_site_eV": 2.01, "neighbours_there_Å": "O 2.12, O 2.15, O 2.31, O 2.34, O 2.54", "guest_moves_Å": 3.2, "film's_largest_move_Å": 0.6, "lesser_sites_passed": 1}], "film's_bonds_changed_at_the_end": {"broken": {"Hf–O": 3, "Hf–N": 1}, "made": {"Hf–O": 2, "Hf–N": 2}}, "lasting_change_in_the_film_eV": -0.83}}, "cell 2": {"search": "272 pulls and 12 bands met 63 sites and 24 converged saddles, in 8,082 force calls, of which the last 3,642 gained little or nothing.", "barrier_eV": {"r²SCAN": 1.93, "r²SCAN+rVV10": 1.95, "PBEsol": 2.03, "HSE06": 1.91, "DD-PBE0": 1.93}, "r²SCAN": {"lowest_site": {"film's_bonds_changed": "none", "neighbours_Å": "O 2.05, O 2.09, O 2.18, O 2.23, N 2.26, O 2.47", "guest's_Bader_charge_e": 1.48, "cell's_moment_μB": 5.0, "guest's_Hirshfeld_moment_μB": 4.42, "highest_filled_level": {"over_the_film's_valence_edge_eV": 0.15, "share_on_the_guest": 0.54}, "film's_strain_energy_eV": 1.83, "atoms_within_3.6_Å_of_the_guest_xyz": "O -0.88 -1.84 0.20; O -0.18 0.86 -1.89; O 1.57 -0.74 1.32; O -1.98 0.93 0.45; N 1.19 1.83 0.61; O -0.72 -0.23 2.35; O 0.91 -1.45 -2.13; Si 1.12 0.14 -2.56; Hf 1.01 1.05 2.55; Si -2.26 0.25 1.90; Hf -1.82 2.09 -1.22; Si 2.62 1.59 -0.36; N 2.54 0.70 -1.85; Hf 0.27 -3.14 -0.97; Hf 0.55 -2.15 2.51"}, "highest_top": {"distance_from_the_lowest_site_Å": 6.5, "film's_bonds_changed_since_then": "none", "neighbours_Å": "O 2.19, O 2.19, O 2.31, O 2.36, N 2.58", "guest's_Bader_charge_e": 1.5, "cell's_moment_μB": 5.0, "guest's_Hirshfeld_moment_μB": 4.65, "lowest_empty_level": {"over_the_film's_valence_edge_eV": 1.71, "share_on_the_guest": 0.72}, "film's_strain_energy_eV": 2.17, "atoms_within_3.6_Å_of_the_guest_xyz": "O -0.50 1.96 -0.84; O 1.20 1.66 0.78; O -1.09 -0.02 -2.04; O 2.32 -0.41 -0.16; N 0.06 -2.25 1.26; Si 2.60 0.79 0.97; Si -1.73 1.49 -1.81; Si 0.77 2.84 -0.33; O -2.32 -1.89 -0.03; Si -1.12 -2.92 0.22; Hf 1.72 -2.81 -0.13; N 1.76 -1.93 -2.18; O -0.26 -3.21 -1.13; Hf -0.17 -1.56 -3.09; N 2.60 0.04 2.47"}, "hops": [{"top_eV": 1.21, "neighbours_at_the_top_Å": "O 1.94, O 1.98, O 2.19, O 2.22", "next_site_eV": 0.25, "neighbours_there_Å": "O 2.08, N 2.08, O 2.10, O 2.44", "guest_moves_Å": 3.4, "film's_largest_move_Å": 0.3, "lesser_sites_passed": 1}, {"top_eV": 1.89, "neighbours_at_the_top_Å": "O 1.93, O 1.93, O 2.02, O 2.65", "next_site_eV": 1.24, "neighbours_there_Å": "O 2.03, O 2.05, O 2.17, N 2.33", "guest_moves_Å": 3.0, "film's_largest_move_Å": 0.8}, {"top_eV": 1.81, "neighbours_at_the_top_Å": "O 2.01, N 2.13, O 2.38", "next_site_eV": 0.8, "neighbours_there_Å": "O 2.09, N 2.20, N 2.39, N 2.61", "guest_moves_Å": 2.3, "film's_largest_move_Å": 0.7}, {"top_eV": 1.93, "neighbours_at_the_top_Å": "O 2.19, O 2.19, O 2.31, O 2.36, N 2.58", "next_site_eV": 1.76, "neighbours_there_Å": "O 2.04, O 2.07, O 2.14, O 2.25", "guest_moves_Å": 4.0, "film's_largest_move_Å": 0.4, "lesser_sites_passed": 1}, {"top_eV": 1.91, "neighbours_at_the_top_Å": "O 2.06, O 2.12, O 2.13, O 2.55, O 2.58", "next_site_eV": 0.93, "neighbours_there_Å": "O 2.01, O 2.04, O 2.15, O 2.21", "guest_moves_Å": 2.7, "film's_largest_move_Å": 0.4}], "film's_bonds_changed_at_the_end": "none", "lasting_change_in_the_film_eV": 0.0}}}, "doubts": ["Some of these results are doubtful; see the notes after them."], "notes_on_the_results": {"doubts": ["In the single step over the highest top in cell 1, one of the film's atoms moves 1.0 Å, and the guest only 0.2 Å. That may be what frees the guest, or a lower chain may avoid it."]}, "run_times": ["further relaxations at one charge, in r²SCAN at the searches' cutoff, in our DFT code, 2 runs (111 atoms): 146 to 160 s each on one H100.", "a stretch of the search for hops, in r²SCAN at the searches' cutoff, in our DFT code, 3 runs (111 atoms): 706 to 1,858 s each on one H100.", "searches for saddles and their ends with a learned potential, and not DFT, 2 runs (111 atoms): 457 to 553 s each on one shared H100.", "saddles from proposed paths, in r²SCAN at the searches' cutoff, in our DFT code (111 atoms): 263 s on one H100.", "bands that could complete a lower chain, in r²SCAN at the searches' cutoff, in our DFT code (111 atoms): 66 s on one H100.", "single points in r²SCAN, with the search for lower states, in our DFT code, 7 runs (110 to 111 atoms): 106 to 1,164 s each on 8 vCPUs (AMD EPYC 9755).", "single points in r²SCAN, then r²SCAN+rVV10, then PBEsol, with the search for lower states, in our DFT code, 5 runs (111 atoms): 378 to 496 s each on 8 vCPUs (AMD EPYC 9755).", "single points in HSE06, then DD-PBE0, with the search for lower states, in our DFT code, 5 runs (111 atoms): 33 to 44 s each on one H100.", "relaxations of the film with the guest taken out, in r²SCAN at the searches' cutoff, in our DFT code, 2 runs (110 atoms): 322 to 376 s each on 4 vCPUs (AMD EPYC 9755)."]}